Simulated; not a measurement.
{"formula": "Ag4Zn5Ga2", "space_group": "P2/m", "property": "orbital make-up of the electronic states", "method": {"name": "r²SCAN, with Löwdin's projections of the states", "program": "our DFT code", "known_error": "In our tests on 61 crystals, our DFT code and VASP agreed within 0.05 eV on a centre and 1 point on a share nine times in ten, but another choice of orbitals often changes a share by 10 to 60% of itself, and typically moves a centre by 0.1 eV, or by 0.3 for an early metal's d and 0.7 for a metal's p."}, "notes": ["Our DFT code projects the states on free atoms' orbitals, made orthogonal by Löwdin's method, and our own script averages over energy, so counts and shares are approximate.", "A shell's centre is the mean energy of the middle 80% of its filled states, over all its element's atoms, and its marks are the means around their 10% and 90% points. Its count includes its share of the bonds, so a formally empty shell has one too.", "In our tests against measurement (in arXiv:1505.05245 and arXiv:2007.11150), r²SCAN put the d states of Zn and Cd 1.6 to 3.2 eV too high.", "Energies are from the Fermi level, and states are counted down to −12 eV, or −17 for Zn 3d, Ga 4s and Ga 4p. A shell may have gaps between its marks, so its centre is a mean and needn't be a level. Weight in a distant band can pull a mark far out, and the centre too.", "Densities of states are of both spins, and are converged to about 5%, except beside narrow peaks and in dips. Those at the Fermi level are averaged over about 0.1 eV, so beside a steep edge they take in its tail."], "caution": "Some of these results are doubtful; see the notes after them.", "structure": {"cell": {"a": 6.82, "b": 2.855, "c": 8.943, "beta": 90.06}, "sites": [["Ag", "2m", 0.1119, 0, 0.7181], ["Ag", "2m", 0.2921, 0, 0.1737], ["Zn", "1b", 0, 0.5, 0], ["Zn", "2n", 0.171, 0.5, 0.4323], ["Zn", "2n", 0.3543, 0.5, 0.9149], ["Ga", "2n", 0.4505, 0.5, 0.6381]], "relaxed_in": "r²SCAN", "starting_structure": "a calculated one from the Alexandria database"}, "values": {"filled_shells": {"Ag 4d": {"electrons_per_atom": 9.8, "centre_eV": -5.47, "lower_mark_eV": -6.8, "upper_mark_eV": -4.3}, "Zn 3d": {"electrons_per_atom": 10.0, "centre_eV": -7.97, "lower_mark_eV": -8.4, "upper_mark_eV": -7.3}, "Ga 4s": {"electrons_per_atom": 1.3, "centre_eV": -6.78, "lower_mark_eV": -10.4, "upper_mark_eV": -1.7}, "Ga 4p": {"electrons_per_atom": 2.8, "centre_eV": -4.0, "lower_mark_eV": -8.6, "upper_mark_eV": -0.8}}, "states_at_the_fermi_level_per_eV_per_atom": 0.22, "mean_states_per_eV_per_atom_in_ranges_from_the_fermi_level": {"−1.5 to 0 eV": 0.26, "−0.3 to 0 eV": 0.25, "0 to 0.3 eV": 0.23, "0 to 1.5 eV": 0.27}, "shares_at_the_fermi_level_percent": {"Ga 4p": 26, "Ag 4d": 7, "Ga 4s": 6, "Zn 3d": 1, "the rest": 60}, "states_at_the_fermi_level_per_eV_per_atom_of_its_element": {"Ag 4d": 0.043, "Zn 3d": 0.005, "Ga 4s": 0.079, "Ga 4p": 0.31}}, "ground_state": {"method": "r²SCAN", "program": "our DFT code", "energy_above_hull_meV_per_atom": 63, "magnetic_order": "none"}, "notes_on_the_results": {"notes": ["Within 1.5 eV of the Fermi level the density of states, per eV and atom and averaged over about 0.1 eV, is highest (0.33) at +1.35 eV. Within 1.5 eV of the Fermi level it is lowest (0.21) at +0.05 eV.", "The rest of the states lies in shells that aren't named, such as most elements' outer s, or in no orbital, as between the atoms. At the Fermi level it is so large that the named shells are a poor description. Most metals' empty p shells aren't projected on, so their neighbours' counts and shares take in part of that weight."]}, "run_times": {"this_property": ["Our DFT code, r²SCAN single point with density of states (11 atoms, 240 k-points, 1,840-point k-mesh for the density of states): 41 s on 16 vCPUs (AMD EPYC)."]}}